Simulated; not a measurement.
{"formula": "AgAuSe2", "space_group": "P2_1/c", "property": "electric field gradients and quadrupole couplings", "method": {"name": "r²SCAN", "program": "dft", "known_error": "These runs use's own PAW data, which differ from the ground state's."}, "notes": ["The gradients are for atoms at rest. Vzz is the tensor's principal value of largest size. A coupling is the size of eQVzz/h, for the isotope's tabulated quadrupole moment Q (Stone, IAEA, INDC(NDS)-0833, 2021).", "Spin–orbit coupling is left out, which can move the gradients at and beside Au. In our tests it moved some heavy elements' by next to nothing, and Bi's in Bi₂Se₃ by over half.", "The remaining notes are on the crystal's structure and ground state.", "r²SCAN puts Cu's and Ag's filled d levels too high, so such a compound's gap is typically 0.6 to 1.1 eV too narrow, and can close."], "caution": "Some of these results are doubtful; see the notes after them.", "structure": {"cell": {"a": 6.399, "b": 4.638, "c": 6.557, "beta": 109.59}, "sites": [["Ag", "2a", 0, 0, 0], ["Au", "2d", 0.5, 0, 0.5], ["Se", "4e", 0.2703, 0.135, 0.738]], "relaxed_in": "r²SCAN", "starting_structure": "a calculated one, made by putting other elements into a structure from the Materials Project or the Crystallography Open Database and relaxing it with the learned potential PET-OMat"}, "values": {"sites": {"Ag": {"Vzz_1e21_V_per_m2": -15.5, "asymmetry": 0.5}, "Au": {"Vzz_1e21_V_per_m2": 20.7, "asymmetry": 0.46, "Vzz_axis": "at 89° to its shortest bond (to Se)", "isotope": "197Au", "quadrupole_coupling_size_MHz": 273, "highest_NQR_line_MHz": 141}, "Se": {"Vzz_1e21_V_per_m2": -22.3, "asymmetry": 0.69}}}, "ground_state": {"method": "r²SCAN", "program": "dft", "energy_above_hull_meV_per_atom": 19, "magnetic_order": "none"}, "notes_on_the_results": {"notes": ["By Löwdin's projections in the DFT code, Au's d orbitals hold 9.50 electrons, and dxy + dx²−y² − (dxz + dyz)/2 − dz² is −0.34, with z along the axis of Vzz. These counts move charge from anions to cations, so they compare only between sites with like neighbours, and to about 0.03 electron. A positive imbalance makes Vzz more positive, but uneven p orbitals, which aren't counted, often outweigh it.", "The gradient at Au is less sure than the known error says. Those of linear gold(I) were 11 to 38% too small, and those of square-planar gold(III) up to 1.9 mm/s off, most of all where the measured one is near zero.", "At Ag and Se, a coarser mesh of k-points may change the gradient by up to a quarter, or by 0.04 × 10²¹ V/m² where it is small.", "The remaining notes are on the crystal's structure and ground state.", "The crystal lies 19 meV per atom above another structure of this formula, one from Alexandria in space group C2/m."]}, "run_times": {"this_property": ["r²SCAN single point with electric field gradients (8 atoms, 2,178 k-points): 40 s on 16 vCPUs (Intel Xeon).", "r²SCAN single point with electric field gradients on a coarser k-mesh as a check (8 atoms, 1,008 k-points): 2.0 min on 4 vCPUs (Intel Xeon).", "r²SCAN single point (8 atoms, 504 k-points): 15 s on 16 vCPUs (AMD EPYC).", "Together these used 23 vCPU-minutes."]}}